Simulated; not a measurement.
{"formula": "Ba3Sr4(BO3)3F5", "space_group": "P6_3mc", "property": "Bader charges", "method": {"name": "r²SCAN, with Bader's analysis of the density", "program": "our DFT code", "known_error": "In our tests on over 100 crystals, our DFT code's and VASP's mean charges of an element differed by 0.01 e in the median, and by about 0.3 e at most, in perchlorates, where our DFT code's match a calculation with all the electrons."}, "notes": ["A Bader charge is not an oxidation state: in a salt it's usually smaller, and in an alloy it also counts how the atoms share the space.", "Our own script averages the atoms' charges, and gives any maximum of the density on a bond between two like atoms of a non-metal or metalloid to those atoms.", "The remaining notes are on the crystal's structure and ground state.", "A crystal with this formula and space group has been made, but this one began from another, predicted structure, and needn't have the same arrangement of atoms.", "The gap in r²SCAN is typically 20 to 30% too narrow, by our tests."], "values": {"mean_charges_e": {"Ba": 1.65, "Sr": 1.67, "B": 2.37, "O": -1.61, "F": -0.86}, "mean_basin_volumes_Å3": {"Ba": 24.5, "Sr": 15.5, "B": 1.6, "O": 15.1, "F": 15.1}}, "structure": {"cell": {"a": 10.731, "c": 7.049}, "sites": [["Ba", "6c", 0.1409, 0.8591, 0], ["Sr", "2b", "1/3", "2/3", 0.2306], ["Sr", "6c", 0.4642, 0.5358, 0.6582], ["B", "6c", 0.1889, 0.8111, 0.4383], ["O", "6c", 0.1657, 0.8343, 0.6241], ["O", "12d", 0.0906, 0.402, 0.3444], ["F", "2a", 0, 0, 0.3994], ["F", "2b", "1/3", "2/3", 0.579], ["F", "6c", 0.4223, 0.5777, 0.9831]], "relaxed_in": "r²SCAN", "starting_structure": "a calculated one from the Materials Project"}, "ground_state": {"method": "r²SCAN", "program": "our DFT code", "energy_above_hull_meV_per_atom": 0, "magnetic_order": "none"}, "run_times": {"this_property": ["Our DFT code, r²SCAN single point with Bader charges (48 atoms, 96 k-points): 43 s on 16 vCPUs (Intel Xeon)."]}}